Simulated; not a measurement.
{"formula": "GeTaSe4", "space_group": "C2/m", "property": "plasma frequency and Fermi velocity", "method": {"name": "r²SCAN+rVV10", "program": "The DFT code and BoltzTraP2 26.3.1", "known_error": "In our tests on 28 metals, its plasma frequencies missed the measured ones by 13% in the median and were mostly too high, most of all in the magnets Fe and FeSn, at 1.7 and 2.6 times the measured."}, "notes": ["BoltzTraP2 interpolated the bands from 414 irreducible k-points. The sums over the Fermi surface are at 300 K, without spin–orbit coupling. The plasma frequency is Drude's, unscreened. All electrons are taken to have one mean free path λ, which isn't calculated. Correlations that make electrons heavier are left out."], "values": {"plasma_frequency_eV": 2.98, "rms_fermi_velocity_1e5_m_per_s": 4.88, "resistivity_times_mean_free_path_1e-16_ohm_m2": 29.3, "lowest_plasma_frequency_eV": 1.29, "highest_plasma_frequency_eV": 3.69, "resistivity_times_mean_free_path_along_best_axis_1e-16_ohm_m2": 17.5, "resistivity_times_mean_free_path_along_worst_axis_1e-16_ohm_m2": 105}, "structure": {"cell": {"a": 13.704, "b": 3.56, "c": 6.54, "beta": 118.34}, "sites": [["Ge", "2a", 0, 0, 0], ["Ta", "2d", 0, 0.5, 0.5], ["Se", "4i", 0.1259, 0, 0.4585], ["Se", "4i", 0.3767, 0, 0.0558]], "relaxed_in": "r²SCAN+rVV10", "starting_structure": "a calculated one from the Alexandria database"}, "ground_state": {"method": "r²SCAN+rVV10", "program": "dft", "energy_above_hull_meV_per_atom": 58, "magnetic_order": "none"}, "notes_on_the_results": {"notes": ["The plasma frequency is 3.69 eV along b, 3.36 at 5° from c and 1.29 at 5° from the normal to the bc plane, with a root mean square of 2.98. On their own k-mesh, these sums have 0.33 states per eV and atom at the Fermi level.", "The resistivity times λ is 17.5 × 10⁻¹⁶ Ω m² along b, 27.9 at 7° from c and 105 at 7° from the normal to the bc plane, with a harmonic mean of 29.3."]}, "run_times": {"this_property": ["r²SCAN+rVV10 single point with band energies, 3 runs (6 atoms, 384 k-points): from 12 s (bands at 320 k-points) to 15 s (bands at 414 k-points) on 16 vCPUs, summing to 42 s.", "BoltzTraP2, band interpolation and Boltzmann transport, 2 runs (6 atoms, 4 bands): 4 s (146 irreducible k-points) and 4 s (414 irreducible k-points) on 4 vCPUs (AMD EPYC).", "Together these used 12 vCPU-minutes."]}}